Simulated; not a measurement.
{"series": "P vacancy at the dislocations of BP", "what_changes": "the dislocation", "about": "These values are gathered from the members' own records, and the series may have further members that aren't given here. A pair of members is compared in the methods that have both. The methods disagree on it if two put it in opposite orders, each by more than any stated margin, and it's otherwise too close to tell if one is within that margin. Signs are counted likewise. A percentage is null where the mean size is within the margin. Agreement between methods doesn't show that they're right.", "quantities": [{"quantity": "the binding energy at the best place found, with the Fermi level at mid-gap unless a note says otherwise, in eV (positive for attraction)", "methods_and_checks": ["Plane-wave PAW DFT, on periodic arrays of dislocations 1 to 4 nm apart. r²SCAN relaxed the structures, and the other methods are single points. This kind of calculation missed its small check against measurements. In Si, r²SCAN binds neutral O 44% and neutral B 90% more strongly than measured, and neutral Au 53% more weakly, though measurements average over sites. A weaker check of sites, mostly against images of nitride alloys, passed with 9 of 10: in eight cases in GaN, AlN and diamond (four from one experiment) r²SCAN puts the solute on the observed side of the core, as its size alone would, and in GaN it picks the dislocation that gathers more Al, but not the one that gathers more Mg. Binding energies in other hosts, and the charge levels, are unchecked."], "members": [{"member": "30° Shockley partial (B core)", "note": "Its charge is 0 at the core and −1 in the perfect crystal.", "r²SCAN": 1.53, "HSE06": 1.59, "dielectric-dependent r²SCAN hybrid": 1.58}, {"member": "30° Shockley partial (P core)", "note": "Its charge is −1 at the core and −1 in the perfect crystal. Its record lists doubts.", "r²SCAN": 1.79, "HSE06": 1.83, "dielectric-dependent r²SCAN hybrid": 1.78}], "agreement": {"margin": 0.03, "all methods": {"on_each_member's_sign": {"agree": 2, "disagree": 0}, "on_each_pair's_order": {"agree": 1, "disagree": 0}}, "HSE06 against r²SCAN": {"on_each_member's_sign": {"agree": 2, "disagree": 0}, "on_each_pair's_order": {"agree": 1, "disagree": 0}, "mean_difference": 0.05, "mean_absolute_difference_as_percent_of_the_mean_size": 3.0, "mean_absolute_difference_in_changes_between_members_as_percent_of_their_mean_size": 7.7}, "dielectric-dependent r²SCAN hybrid against r²SCAN": {"on_each_member's_sign": {"agree": 2, "disagree": 0}, "on_each_pair's_order": {"agree": 1, "disagree": 0}, "mean_difference": 0.02, "mean_absolute_difference_as_percent_of_the_mean_size": 1.8, "mean_absolute_difference_in_changes_between_members_as_percent_of_their_mean_size": 23.1}}}]}